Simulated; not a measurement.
{"film": "amorphous InGaZnO₄ (cooled at 270 K/ps)", "defect": "one added H", "method": "Plane-wave PAW DFT in VASP 6.6.1, with the potentials In_d, Ga_d_GW, Zn, O and H, at 450 eV, in a periodic amorphous cell of about 72 metal atoms, made self-consistent at the one k-point (¼, ¼, ¼). Each run begins with a rough one in PBEsol, which in a charged cell gives a BRMIX warning, as it starts from neutral atoms. Every run is a single point at a structure that r²SCAN relaxed in our DFT code, in a cell that a learned potential had quenched. A defect's structure is a minimum from a search about one site. It needn't be the lowest there, nor its charge the stable one. The cell has one defect for about 100 O, and a uniform background cancels any charge. Its O are matched to the perfect film's by the least movement, which also names any vacant site, and a distance from the defect is from the nearest of that site and its H. r²SCAN and LAK are meta-GGAs, and HSE06 is a screened hybrid. A shift is a core electron's binding energy, as XPS sees it, less its element's mean in the perfect cell. An initial-state shift has no hole, and is that of the depth of r²SCAN's 1s level, for the metals too. A shift with the hole comes from the cost in total energy of taking an electron from one atom's O 1s, In 3d, Ga 2p or Zn 2p shell and out of the cell, while the valence electrons relax, without spin, and the atoms and the other core electrons are held. That cost less the 1s level's depth is set against its mean over eight O, or two atoms of that metal, drawn at random from the perfect cell, and the difference is added to the initial-state shift. A defect's cell is aligned with the perfect one on the levels of the half of the atoms that lie furthest from the defect. The atoms described are any hydroxyl's O, the nearest metal to any H on metal and, where electrons are trapped, the nearby metal or pair of metals whose spheres gain most s electrons in r²SCAN. Beside an H, those must also match the metals that hold the electrons in our DFT code. If that leaves no O or no metal, the most changed one is added, which is that within 4 Å whose 1s level the defect moves most, up or down. In, Ga and Zn count as bonded to O within 2.65, 2.35 and 2.5 Å, and to H within 2.45, 2.2 and 2.25, and H to O within 1.3.", "film's_making": "The film is modelled by 8 cubic, periodic and stoichiometric cells of 168 atoms, with no surface and no hydrogen of their own. A learned potential cooled each from a melt, at 270 K/ps from 1,900 to 700 K, at no pressure. r²SCAN relaxed the cells to zero pressure, though a cube keeps a shear stress of about 1 GPa, and aged them: it put a vacancy (neutral, and +2) or a proton at each O, or a hydride beside each metal atom, relaxed, undid that and relaxed again, and kept any form that was over 0.04 eV lower with no O–O or metal–metal bond. A wider search can still find lower ones. A sputtered or ALD film isn't made so, and its structure may differ.", "known_errors": "An initial-state shift can have the wrong sign beside a defect: in our first 450 or so defects, r²SCAN's hole added 0.4 to 1.0 eV at a hydroxyl, and took 0.3 to 1.0 eV from a metal with trapped electrons, 0.2 ± 0.1 from a hydride's metal and 0.1 ± 0.2 from an O beside a vacancy. Beside a charged defect that was alone, with no free carriers, the shifts would be roughly 0.2 eV higher for each positive charge and lower for each negative one, which can be 100% of them, and that isn't added. The few drawn atoms leave the zero of the shifts with a hole unsure by about 0.04 eV, or 8% of a shift of 0.5 eV. In five defects' cells, a cutoff of 600 eV or four k-points moved r²SCAN's shifts by at most 0.01 eV, or 2% of their mean size. Between gases, such shifts were within about 5% of those of PySCF with all electrons, though each metal had only two or three gases. No larger cell was tried, and no second code has repeated a film.", "lab_check": "Against hydroxyls' measured O 1s shifts in eight crystalline hydroxides and oxyhydroxides, r²SCAN's were 14% (0.16 eV) off on average, mostly too small, which passes our bar of 25%. LAK's and HSE06's were 12% off. In amorphous InGaZnO₄, ZnGa₂O₄ and ZnAl₂O₄, seven separations of O 1s from a metal's line, less the same in that metal's own oxide, were 92% (0.23 eV) off in r²SCAN, which misses that bar, though the sources themselves scatter by 0.1 to 0.3 eV. The shifts of metal–metal bonds in GaSe and InSe had the right sign and were 33% too small, but are too few for a test. No shift at a vacancy or a hydride was checked.", "series": "XPS shifts: added H atoms in amorphous InGaZnO₄ (cooled at 270 K/ps)", "cell": {"name": "cell 7, site 154", "atoms_with_no_defect": "In24 Ga24 Zn24 O96", "side_Å": 12.9, "film's_density_g/cm³": 5.75}, "charge": "−1", "hydrogen_is": "a hydroxyl", "atoms_within_4_Å_of_the_defect_or_described_below,_by_their_numbers_in_this_cell,_xyz_in_Å": "H 168: 0.00 0.00 0.00; O 154: 0.17 0.88 -0.37; O 92: -2.12 -0.73 0.75; Ga 27: 0.36 2.00 1.22; In 8: -0.33 -0.75 2.32; Zn 50: -2.36 0.77 -0.65; In 14: 1.85 0.42 -1.86; Zn 57: 2.28 -0.68 1.31; O 115: 0.41 -1.33 -2.41; O 93: 2.61 -1.11 -0.57; O 104: -1.14 1.62 2.21; Zn 59: 1.40 -2.49 -1.22; Ga 35: -1.38 -1.63 -2.35; O 78: -2.33 -0.11 -2.35; O 163: 1.99 1.96 1.95; O 98: -1.73 -2.91 -1.10; O 159: -0.15 3.59 0.34; Zn 49: -0.38 3.14 -1.76; O 119: 1.06 2.27 -2.70; O 140: -2.19 2.64 -1.40; O 151: 0.83 -3.70 0.15; O 131: -1.05 -2.85 2.39; O 160: 3.19 1.89 -1.14; O 85: -3.53 1.66 0.72; In 19: -2.63 -2.87 0.89", "about_this_form": ["In r²SCAN this form's highest filled level lies over the conduction edge or within 0.3 eV of it, so in a larger cell the band may take its electrons.", "Its H is bonded as at charge +1, and metals nearby trap the two further electrons. Except in Ga-rich films with no In, such forms nearly always lie over their site's form at +1 in HSE06, even with the Fermi level at the conduction edge.", "The film doesn't go back once this defect is undone, so its changes include a lasting rearrangement."], "atoms": [{"line": "O 1s of atom 154", "is": "a hydroxyl's O", "neighbours_(and_how_many_O_each_metal_has)": "Ga at 1.95 Å (4 O), In at 2.29 Å (6 O); H at 0.974 Å", "from_the_defect_Å": 0.97, "in_the_perfect_film": "Ga at 1.86 Å (4 O), Zn at 2.06 Å (5 O), In at 2.22 Å (6 O)", "moved_from_there_Å": 0.16, "initial-state_shift_in_r²SCAN_eV": 1.11, "of_which_the_change_from_the_perfect_film_eV": 1.39, "shift_with_the_hole_eV": {"r²SCAN": 1.47, "LAK": 1.57, "HSE06": 1.46}}, {"line": "In 3d of atom 8", "is": "a metal with a share of the trapped electrons", "neighbours": "O at 2.12, 2.23, 2.38 and 2.51 Å; nearest metal Zn at 2.80 Å", "from_the_defect_Å": 2.46, "in_the_perfect_film": "O at 2.09, 2.11, 2.15, 2.17 and 2.19 Å; nearest metal Zn at 3.07 Å", "moved_from_there_Å": 0.23, "s_electrons_gained_in_r²SCAN": 0.21, "initial-state_shift_in_r²SCAN_eV": 0.06, "of_which_the_change_from_the_perfect_film_eV": 0.09, "shift_with_the_hole_eV": {"r²SCAN": -0.63, "LAK": -0.63, "HSE06": -0.75}}], "other_atoms_within_4_Å": {"columns": "the atom (and its neighbours), its distance from the defect in Å, its initial-state shift in r²SCAN, and the change in that from the perfect film, in eV", "rows": ["O 92 (In3Zn) 2.36 -0.07 -0.09", "Ga 27 (4 O) 2.37 0.24 0.43", "Zn 50 (4 O, was 5 O) 2.57 0.25 0.38", "In 14 (6 O) 2.66 0.01 0.38", "Zn 57 (3 O, was 4 O) 2.72 0.66 0.65", "O 115 (InGa2Zn) 2.79 0.55 0.26", "O 93 (InZn3) 2.89 -0.08 0.41", "O 104 (In2GaZn, was InGaZn) 2.97 -0.08 -0.08", "Zn 59 (4 O) 3.11 0.13 0.20", "Ga 35 (4 O) 3.17 0.27 0.18", "O 78 (InGaZn) 3.31 0.25 0.20", "O 163 (InGaZn) 3.41 -0.16 0.29", "O 98 (In3Ga) 3.56 0.16 0.09", "O 159 (In2GaZn) 3.61 0.38 -0.06", "Zn 49 (4 O) 3.62 0.03 -0.03", "O 119 (InGaZn2) 3.68 -0.12 0.01", "O 140 (In2Zn2) 3.71 -0.13 0.06", "O 151 (InZn3) 3.80 0.01 0.06", "O 131 (In3Zn) 3.87 -0.29 0.02", "O 160 (In2Ga) 3.88 -0.30 0.17", "O 85 (In2Zn2) 3.97 0.04 -0.04", "In 19 (6 O) 4.00 -0.50 0.07"]}, "initial-state_shifts_in_r²SCAN_of_the_cell's_95_O_other_than_a_hydroxyl's": {"mean_change_from_the_perfect_film_of_the_14_within_4_Å_eV": 0.09, "greatest_eV": {"here": 0.75, "at_the_same_sites_in_the_perfect_film": 0.7}, "number_over_+0.8_eV": {"here": 0, "at_the_same_sites_in_the_perfect_film": 0}}, "rough_addition_to_the_shifts_beside_the_defect_if_it_were_alone,_with_no_background_or_free_carriers,_as_a_point_charge_in_the_film's_calculated_static_permittivity_eV": -0.21, "mean_seconds_for_one_hole_on_16_vCPUs,_with_the_last_two_starting_from_r²SCAN's_orbitals": {"the start in PBEsol": 252, "r²SCAN": 476, "LAK": 670, "HSE06": 3092}, "run_times": ["r²SCAN ground state, with core levels and field gradients, in VASP, 2 runs (168 to 169 atoms): 680 to 991 s each on 16 vCPUs (AMD EPYC).", "single points with a core hole in r²SCAN, then LAK, then HSE06, in VASP, 2 runs (169 atoms): 3,797 to 5,186 s each on 16 vCPUs (AMD EPYC).", "LAK ground state, with core levels and field gradients, in VASP (169 atoms): 1,036 s on 16 vCPUs (AMD EPYC).", "HSE06 ground state, with core levels and field gradients, in VASP (169 atoms): 3,129 s on 16 vCPUs (Intel Xeon)."]}